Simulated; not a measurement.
{"formula": "Sc3ZnN", "space_group": "Pm-3m", "property": "phonon spectrum", "method": {"name": "harmonic phonons by finite displacements in r²SCAN", "program": "Our DFT code for the forces and phonopy 4.13 for the interpolation, with our own scripts for the force constants and sums", "known_error": "In our tests of r²SCAN, 11 of 136 crystals with a measured structure had an imaginary mode, and in 7 crystals whose lowest mode was at 20i to 73i cm⁻¹, VASP's lay within 9 cm⁻¹ of it."}, "notes": ["The force constants are from frozen waves at 6 distinct wavevectors, on a superlattice that is at least 15 Å across.", "The electrons are smeared by 0.15 eV, which weakens any anomaly that comes from the Fermi surface.", "The zone's boundary is listed only where a wave doubles the cell.", "In a metal an imaginary mode can depend on the functional: in our test on a compound without moments, one of about 70i cm⁻¹ in r²SCAN was a real 75 in PBEsol.", "The k-points can move a metal's low modes far: in our tests a denser mesh raised one by half in one metal, and made a large imaginary one real in another.", "The dispersion's lines are in the reciprocal axes of the conventional cell, and run from Γ up to the wave that doubles the primitive cell. A point with * is interpolated, which is least sure for the lowest branches, and can make a real mode imaginary.", "A negative frequency is an imaginary one."], "caution": "Some of these results are doubtful; see the notes after them.", "values": {"has_imaginary_modes": true, "most_imaginary_frequency_cm-1": -74, "most_imaginary_at": "R", "highest_frequency_cm-1": 534, "optical_frequencies_at_gamma_cm-1": [139, 139, 139, 171, 171, 171, 308, 308, 308, 473, 473, 473], "frequencies_at_zone_boundary_cm-1": {"R": [-74, -74, -74, 130, 130, 130, 254, 254, 254, 258, 258, 412, 505, 505, 505], "M": [43, 123, 130, 130, 169, 169, 181, 181, 226, 259, 269, 371, 463, 510, 510], "X": [118, 118, 136, 141, 141, 164, 186, 186, 194, 271, 271, 317, 475, 475, 534]}, "dispersion_cm-1": {"(ζ, 0, 0)": {"ζ = 0": [0, 0, 0, 139, 139, 139, 171, 171, 171, 308, 308, 308, 473, 473, 473], "ζ = 1/8*": [43, 43, 66, 139, 139, 146, 170, 172, 172, 304, 304, 309, 473, 473, 482], "ζ = 1/4*": [81, 81, 111, 140, 140, 165, 168, 175, 175, 293, 293, 312, 474, 474, 503], "ζ = 3/8*": [108, 108, 131, 141, 141, 165, 182, 182, 186, 279, 279, 315, 475, 475, 525], "ζ = 1/2": [118, 118, 136, 141, 141, 164, 186, 186, 194, 271, 271, 317, 475, 475, 534]}, "(ζ, ζ, 0)": {"ζ = 0": [0, 0, 0, 139, 139, 139, 171, 171, 171, 308, 308, 308, 473, 473, 473], "ζ = 1/8*": [57, 59, 90, 140, 142, 150, 165, 173, 178, 299, 300, 313, 473, 478, 484], "ζ = 1/4": [95, 104, 128, 136, 144, 158, 169, 176, 214, 278, 281, 330, 471, 491, 503], "ζ = 3/8*": [77, 121, 127, 132, 163, 166, 170, 179, 247, 255, 266, 357, 466, 505, 511], "ζ = 1/2": [43, 123, 130, 130, 169, 169, 181, 181, 226, 259, 269, 371, 463, 510, 510]}, "(ζ, ζ, ζ)": {"ζ = 0": [0, 0, 0, 139, 139, 139, 171, 171, 171, 308, 308, 308, 473, 473, 473], "ζ = 1/8*": [69, 69, 104, 141, 141, 157, 159, 179, 179, 296, 296, 316, 478, 478, 485], "ζ = 1/4*": [102, 102, 120, 131, 134, 134, 206, 206, 214, 276, 276, 345, 488, 488, 499], "ζ = 3/8*": [30, 41, 41, 129, 129, 131, 240, 240, 246, 262, 262, 389, 499, 499, 503], "ζ = 1/2": [-74, -74, -74, 130, 130, 130, 254, 254, 254, 258, 258, 412, 505, 505, 505]}}, "density_of_states": {"bin_width_cm-1": 40, "percent_of_modes": [1, 3, 11, 25, 11, 7, 14, 4, 4, 2, 0, 6, 12, 1], "percent_imaginary": 0.7}, "mean_frequency_cm-1": null, "zero_point_energy_meV_per_atom": null, "vibrational_entropy_J_per_K_mol_atoms": null, "isochoric_heat_capacity_J_per_K_mol_atoms": null}, "structure": {"cell": {"a": 4.387}, "sites": [["Sc", "3c", 0, 0.5, 0.5], ["Zn", "1a", 0, 0, 0], ["N", "1b", 0.5, 0.5, 0.5]], "relaxed_in": "r²SCAN", "starting_structure": "a calculated one, made by putting other elements into a structure from the Materials Project or the Crystallography Open Database and relaxing it with the learned potential PET-OMat"}, "ground_state": {"method": "r²SCAN", "program": "our DFT code", "energy_above_hull_meV_per_atom": 11, "magnetic_order": "none"}, "notes_on_the_results": {"notes": ["The imaginary modes weren't calculated again with more k-points, although too few can make one where the bands are steep.", "There are imaginary modes at 1 of the 6 wavevectors that were calculated. The lowest calculated mode is 74i cm⁻¹ at R. It has 100% of its kinetic energy on Sc. Sc moves furthest. So the crystal, as calculated, would distort at 0 K, unless zero-point motion prevents it. Heat can make such a structure stable, which harmonic phonons can't show.", "The sums over the modes don't count as values, since they need every mode to be real. With every imaginary mode, which is 0.7% of all, taken as a real one of the same size, the sums over the zone give a mean frequency of 247 cm⁻¹, a zero-point energy of 45.9 meV per atom, and at 298 K an entropy of 26.7 and a heat capacity of 21.7 J/(K·mol of atoms). The lowest gap in the spectrum runs from 412 to 463 cm⁻¹.", "It's calculated as a metal, without LO–TO splitting, so if the real crystal has a gap, the top of each band of modes may be too low.", "The remaining notes are on the crystal's structure and ground state.", "The crystal lies 11 meV per atom above another structure of this formula, one from OQMD in space group R-3c."]}, "run_times": {"this_property": ["Our DFT code, r²SCAN single point (5 atoms, 1,024 k-points): 10 s on 4 vCPUs (Intel Xeon).", "Our DFT code, r²SCAN single point, 15 runs: from 11 s (5 atoms, 1,024 k-points) to 2.7 min (20 atoms, 256 k-points) on 16 vCPUs, summing to 14 min.", "phonopy, phonon spectrum and thermal properties from given force constants (5 atoms): 2 s on 4 vCPUs (Intel Xeon).", "phonopy, phonon density of states from given force constants (5 atoms): 2 s on 4 vCPUs (Intel Xeon).", "phonopy, phonon dispersion from given force constants (5 atoms): 1 s on 4 vCPUs (Intel Xeon).", "Together these used 3.8 vCPU-hours."]}}